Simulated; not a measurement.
{"formula": "V2Pd8Sn", "space_group": "C2/m", "property": "relaxed structure and formation energy", "method": {"name": "r²SCAN", "program": "dft", "known_error": "On magnetic metals in our tests, it missed measured formation enthalpies by 0.08 eV per atom and volumes by 2% on average. Its competing phases and elements may have used any of our builds. Put on one zero, their energies agreed within 0.13 meV per atom in nine of ten, but about one magnetic run in fifty ended in another state."}, "notes": ["A learned potential took the relaxation's first steps, and DFT finished it. No distortion of lower symmetry was looked for, except any that an order of spins or orbitals brings, so the crystal may be unstable against one.", "The values with spin–orbit coupling rest on a further run, with no atom moved and the spins started along c. All the others leave it out.", "The hull is built from a list of measured and predicted phases of these elements, in the same method. Most of those were relaxed by a learned potential and then loosely by DFT, which in a few left the potential's cell as it was.", "In our tests the cohesive energies of 22 transition metals missed by 0.4 eV per atom on average, and a compound carries its elements' errors in proportion.", "The states at the Fermi level are averaged over about 0.1 eV.", "A label such as Pd1 counts that element's sites, in the structure's order.", "The formation energy is relative to bcc V, fcc Pd (ferromagnetic in r²SCAN, unlike the real metal; the moments lower that metal by about 10 meV per Pd atom) and grey Sn.", "Our list of phases has no other structure of this formula, so none was compared.", "r²SCAN puts grey tin, the reference for Sn, about 0.1 eV per atom too far below white tin, the metal (against the real difference in Mehl et al., arXiv:2010.07168). So a metal's formation energy can be about 0.1 eV too high for each Sn atom, as our fit to measured intermetallics also finds, with a wide scatter. That changes its energy above the hull only where elemental Sn is a competing phase.", "A non-collinear magnetic order, of which none was calculated, may be lower.", "r²SCAN can give a metal moments that are too large, or that the real one lacks, and can choose the wrong order."], "values": {"formation_energy_eV_per_atom": -0.327, "energy_above_hull_meV_per_atom": 41, "cohesive_energy_eV_per_atom": 4.45, "band_gap_eV": 0.0, "states_at_fermi_level_per_eV_per_atom": 0.74, "unenhanced_sommerfeld_coefficient_mJ_per_K2_per_mol_of_atoms": 1.75, "density_g_per_cm3": 10.67, "volume_Å3_per_atom": 15.17, "magnetic_order": "antiferromagnetic", "kind_of_order_is_decided_in_this_method": true, "net_moment_μB_per_formula_unit": 0.0, "formation_energy_with_spin_orbit_eV_per_atom": -0.324, "band_gap_with_spin_orbit_eV": 0.0, "states_at_fermi_level_with_spin_orbit_per_eV_per_atom": 0.74, "dimensions_of_bonding": 3, "is_polar": false, "nearest_neighbours_Å": {"V–Pd": 2.66, "Pd–Sn": 2.74}, "neighbours": {"V": "10 Pd at 2.66 to 2.76 Å and 2 V at 2.87 Å [cuboctahedron]", "Pd1": "3 V (2 at 2.72 and 1 at 2.74 Å), 8 Pd at 2.74 to 2.90 Å and 1 Sn at 2.84 Å [cuboctahedron]", "Pd2": "3 V (1 at 2.69 and 2 at 2.76 Å), 8 Pd at 2.69 to 2.80 Å and 1 Sn at 2.74 Å [cuboctahedron]", "Pd3": "3 V (1 at 2.66 and 2 at 2.68 Å), 7 Pd at 2.69 to 2.92 Å and 2 Sn at 2.92 Å [cuboctahedron]", "Pd4": "1 V at 2.70 Å, 2 Sn at 2.77 Å and 9 Pd at 2.79 to 2.92 Å [cuboctahedron]", "Sn": "12 Pd at 2.74 to 2.92 Å [cuboctahedron]"}, "shortest_distances_of_other_pairs_Å": {"V–Sn": 3.95, "Sn–Sn": 3.97}, "lowest_mixture_of_other_formulas": [{"formula": "Pd3Sn", "space_group": "Pm-3m", "share_of_atoms": 0.364, "formation_energy_eV_per_atom": -0.5, "structure_is_from": "the Materials Project"}, {"formula": "VPd3", "space_group": "I4/mmm", "share_of_atoms": 0.364, "formation_energy_eV_per_atom": -0.278, "structure_is_from": "the Materials Project"}, {"formula": "VPd2", "space_group": "Immm", "share_of_atoms": 0.273, "formation_energy_eV_per_atom": -0.314, "structure_is_from": "the Materials Project"}], "energy_above_that_mixture_meV_per_atom": 41}, "structure": {"cell": {"a": 14.097, "b": 3.968, "c": 6.161, "beta": 104.42}, "sites": [["V", "4i", 0.2751, 0, 0.3551], ["Pd", "4i", 0.0979, 0, 0.4632], ["Pd", "4i", 0.182, 0, 0.9176], ["Pd", "4i", 0.3525, 0, 0.7948], ["Pd", "4i", 0.4541, 0, 0.2696], ["Sn", "2a", 0, 0, 0]], "relaxed_in": "r²SCAN", "before_relaxation": {"source": "a calculated one from the Alexandria database", "space_group": "C2/m", "cell": {"a": 14.171, "b": 3.981, "c": 6.225, "beta": 104.61}, "sites": [["V", "4i", 0.2751, 0, 0.3541], ["Pd", "4i", 0.0998, 0, 0.4662], ["Pd", "4i", 0.1826, 0, 0.9184], ["Pd", "4i", 0.3511, 0, 0.7902], ["Pd", "4i", 0.4537, 0, 0.2696], ["Sn", "2a", 0, 0, 0]]}}, "run_times": {"relaxation_and_ground_state": ["The learned potential PET-OMat, first guess at the structure, which DFT may not use (11 atoms): 8 s on 4 vCPUs (Intel Xeon).", "r²SCAN single point, 2 runs (11 atoms): 17 s (72 k-points, spin-polarised) and 18 s (315 k-points, light settings) on 4 vCPUs (AMD EPYC).", "r²SCAN single point, 20 runs (spin-polarised): from 9 s (11 atoms, 360 k-points, light settings) to 60 s (22 atoms, 320 k-points) on 16 vCPUs, summing to 8.8 min.", "r²SCAN relaxation, 2 runs (spin-polarised, 5 steps): 24 s (11 atoms, 225 k-points) and 57 s (22 atoms, 5×5×5 k-mesh) on 16 vCPUs.", "r²SCAN single point with band energies, 2 runs (22 atoms, 320 k-points, spin-polarised): 2.0 min (bands at 211 k-points) and 2.5 min (bands at 210 k-points) on 16 vCPUs (AMD EPYC).", "r²SCAN single point with density of states (22 atoms, 4×4×4 k-mesh, 8×8×8 k-mesh for the density of states, spin-polarised): 63 s on 16 vCPUs (AMD EPYC).", "r²SCAN+SOC single point with density of states (22 atoms, 4×4×4 k-mesh, 8×8×8 k-mesh for the density of states): 5.8 min on 16 vCPUs (AMD EPYC).", "Together these used 5.8 vCPU-hours."]}}